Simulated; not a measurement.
{"formula": "Ba2Cu3RhF12", "space_group": "R-3m", "property": "magnetic ground state among collinear orders", "method": {"name": "r²SCAN", "program": "dft", "known_error": "On oxides and halides that come out as metals without a U in our tests, it told rightly whether a magnet has a net moment or is an antiferromagnet in 25 of 44, and gave moments to 32 of 38 that have no magnetic order. Its competing phases and elements may have used any of our builds. Put on one zero, their energies agreed within 0.13 meV per atom in nine of ten, but about one magnetic run in fifty ended in another state."}, "notes": ["The moments are spins alone, and a site's is that within a sphere whose radius is about 0.4 of its atom's shortest bond.", "A label such as F1 counts that element's sites, in the structure's order.", "Without a U, r²SCAN can turn an insulating oxide or halide with moments into a metal.", "r²SCAN can give a metal moments that are too large, or that the real one lacks, and can choose the wrong order."], "caution": "Some of these results are doubtful; see the notes after them.", "structure": {"cell": {"a": 5.829, "c": 26.628}, "sites": [["Ba", "6c", 0, 0, 0.3835], ["Cu", "9d", 0.5, 0, 0.5], ["Rh", "3a", 0, 0, 0], ["F", "18h", 0.1578, 0.8422, 0.2044], ["F", "18h", 0.1663, 0.8337, 0.961]], "relaxed_in": "r²SCAN", "starting_structure": "a calculated one from the Alexandria database"}, "values": {"magnetic_order": "ferromagnetic", "kind_of_order_is_decided_in_this_method": false, "net_moment_μB_per_formula_unit": 2.0, "magnetisation_T": 0.089, "site_moments_μB": {"Cu": 0.53, "F1": 0.08}, "spin_polarisation_at_fermi_level_percent": -100, "whole_band_gap_of_the_insulating_spin_eV": 2.85, "list_of_orders": [{"order": "parallel spins", "energy_meV_per_magnetic_atom": 0}, {"order": "spins opposed in none of the Cu–Cu pairs at 2.91 Å and all at 9.03 Å", "energy_meV_per_magnetic_atom": 0.0}, {"order": "spins opposed in 1/3 of the Cu–Cu pairs at 2.91 Å and 2/3 at 9.03 Å", "energy_meV_per_magnetic_atom": 8.9}, {"order": "spins opposed in 1/3 of the Cu–Cu pairs at 2.91 Å and 1/6 at 9.03 Å", "energy_meV_per_magnetic_atom": 8.9}]}, "ground_state": {"method": "r²SCAN", "program": "dft", "energy_above_hull_meV_per_atom": 109}, "notes_on_the_results": {"notes": ["By their coarse meshes of k-points, the list's energies can be several meV off.", "The polarisation is averaged over about 0.1 eV, and is negative since it favours the minority spin.", "The magnetic order is undecided, since the lowest states are too close to rank with confidence. One of them has opposed spins and no net moment, and the values are for another.", "This is the lowest state found from eight collinear starts. The list's distances and energies, per Cu, are from rougher runs with fewer k-points, on the structure relaxed from parallel spins. With the full k-points, and relaxed only where that promised a gain, the best other state lies within 0.1 meV per Cu of it. The list leaves out further states, from +8.9 up.", "The ground state's Fermi level lies less than 0.1 eV above a gap of about 0.8 eV, with 1 electron between them for every 18 atoms, and about 0.4 eV below a gap of about 1.6 eV, with 2 holes between them for every 18 atoms. It is a half-metal, with its gap in the majority spin."]}}